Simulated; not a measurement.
{"formula": "BaPdTe", "space_group": "P6_3/mmc", "property": "dielectric response", "method": {"name": "r²SCAN perturbation theory for the field, and r²SCAN+rVV10 finite displacements for the vibrations, at 0 K", "program": "dft", "known_error": "In our tests against measurements, in r²SCAN, electronic permittivities over 5, in transition metals' compounds, were typically 16% too high (12 crystals), and static ones under 20 in those compounds were 13% off (10, mostly measured at room temperature)."}, "notes": ["The indices and the reflectance, at normal incidence, hold well below the gap and above the vibrations, and the polarisability is by Clausius and Mossotti's relation. A single permittivity is a mean over directions, and the single index and the reflectance follow from the mean electronic permittivity. The principal indices are listed lowest first, and the birefringence is their spread.", "Tensors have x along a and y in the plane of a and b, and a Born tensor is that of the atom at its site's listed position, with a row for each direction of the field.", "The listed frequencies are harmonic, at Γ and transverse, with each degenerate set given once. Stability away from Γ wasn't calculated.", "The values leave out spin–orbit coupling.", "The remaining notes are on the crystal's structure and ground state.", "Without spin–orbit coupling, a narrow gap in r²SCAN+rVV10 of a compound of Sb, Te, Hg or Tl can be too wide as well as too narrow."], "caution": "Some of these results are doubtful; see the notes after them.", "structure": {"cell": {"a": 4.705, "c": 9.022}, "sites": [["Ba", "2a", 0, 0, 0], ["Pd", "2c", "1/3", "2/3", 0.25], ["Te", "2d", "1/3", "2/3", 0.75]], "relaxed_in": "r²SCAN+rVV10", "starting_structure": "a calculated one from the Alexandria database"}, "values": {"static_permittivity": 16.2, "electronic_permittivity": 11.1, "ionic_permittivity": 5.11, "refractive_index": 3.33, "principal_refractive_indices": [2.755, 3.585, 3.585], "birefringence": 0.831, "reflectance_below_the_gap": 0.29, "electronic_polarisability_Å3_per_formula_unit": 15.9, "static_permittivity_tensor": [[17.4, 0, 0], [0, 17.4, 0], [0, 0, 13.8]], "electronic_permittivity_tensor": [[12.9, 0, 0], [0, 12.9, 0], [0, 0, 7.59]], "born_charges_e": [{"site": "Ba", "mean": 2.71, "tensor": [[2.44, 0, 0], [0, 2.44, 0], [0, 0, 3.25]]}, {"site": "Pd", "mean": -0.69, "tensor": [[-0.53, 0, 0], [0, -0.53, 0], [0, 0, -1.01]]}, {"site": "Te", "mean": -2.03, "tensor": [[-1.92, 0, 0], [0, -1.92, 0], [0, 0, -2.24]]}], "infrared_active_frequencies_cm-1": [63, 87, 110, 142], "permittivity_that_each_adds": [0.13, 2.64, 1.93, 0.41], "other_optical_frequencies_cm-1": [57, 67, 72, 91, 128, 143], "highest_polar_longitudinal_frequency_cm-1": 147}, "ground_state": {"method": "r²SCAN+rVV10", "program": "dft", "energy_above_hull_meV_per_atom": 48, "magnetic_order": "none"}, "notes_on_the_results": {"notes": ["The least direct gap is only 0.40 eV in r²SCAN+rVV10, whose gaps are usually too narrow, so the electronic permittivity and the figures that grow with it may be too large. In our tests r²SCAN's ε∞ was 7% above measurement in GaAs, but 29% in Cu₂O, whose band edge has d states.", "Of the 5.11 that the ions add to the mean permittivity, 2.64 comes from the vibration at 87 cm⁻¹ (kinetic energy 58% Ba and 36% Pd), 1.93 from that at 110 cm⁻¹ (57% Ba and 41% Te) and 0.41 from that at 142 cm⁻¹ (60% Te and 35% Pd). The lowest vibration that adds 0.1 or more is at 63 cm⁻¹ (69% Pd and 25% Te), and adds 0.13. The polar vibrations' mean frequency, weighted by what each adds and taken over inverse squares, is 96 cm⁻¹.", "The lowest optical vibration's kinetic energy is 59% Pd and 41% Te, and the highest one's 59% Te and 41% Pd.", "With so narrow a gap the electronic permittivity can be far off.", "The structure's symmetry forbids piezoelectricity."]}, "run_times": {"this_property": ["r²SCAN+rVV10 finite-difference Γ-point phonons with their ground state (6 atoms, 256 k-points): 40 s on 16 vCPUs (Intel Xeon).", "r²SCAN DFPT permittivity and Born charges with their ground state (6 atoms, 256 k-points, further k-points of its own for the field's response): 31 s on 16 vCPUs (AMD EPYC).", "Together these used 19 vCPU-minutes."]}}